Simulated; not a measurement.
{"formula": "Ba3AuIn3Ge2", "space_group": "P-62m", "property": "relaxed structure and formation energy", "method": {"name": "r²SCAN", "program": "dft", "known_error": "On alloys and other crystals with few anions or none in our tests, it missed measured formation enthalpies by 0.05 eV per atom and volumes by 1.5% on average. Its competing phases and elements may have used any of our builds. Put on one zero, their energies agreed within 0.13 meV per atom in nine of ten, but about one magnetic run in fifty ended in another state."}, "notes": ["A learned potential took the relaxation's first steps, and DFT finished it. No distortion of lower symmetry was looked for, except any that an order of spins or orbitals brings, so the crystal may be unstable against one.", "The values with spin–orbit coupling rest on a further run, with no atom moved. All the others leave it out.", "The hull is built from a list of measured and predicted phases of these elements, in the same method. Most of those were relaxed by a learned potential and then loosely by DFT, which in a few left the potential's cell as it was.", "In our tests the cohesive energies of 22 transition metals missed by 0.4 eV per atom on average, and a compound carries its elements' errors in proportion.", "The states at the Fermi level are averaged over about 0.1 eV.", "The formation energy is relative to bcc Ba, fcc Au, tetragonal In and diamond Ge.", "Our list of phases has no other structure of this formula, so none was compared."], "values": {"formation_energy_eV_per_atom": -0.603, "energy_above_hull_meV_per_atom": 95, "cohesive_energy_eV_per_atom": 3.32, "band_gap_eV": 0.0, "states_at_fermi_level_per_eV_per_atom": 0.34, "unenhanced_sommerfeld_coefficient_mJ_per_K2_per_mol_of_atoms": 0.8, "density_g_per_cm3": 6.93, "volume_Å3_per_atom": 29.27, "magnetic_order": "none", "formation_energy_with_spin_orbit_eV_per_atom": -0.607, "band_gap_with_spin_orbit_eV": 0.0, "states_at_fermi_level_with_spin_orbit_per_eV_per_atom": 0.33, "dimensions_of_bonding": 3, "is_polar": false, "nearest_neighbours_Å": {"In–Ge": 3.07, "Au–In": 3.09, "Ba–Au": 3.3}, "neighbours": {"Ba": "1 Au at 3.30 Å, 4 Ge at 3.40 Å, 6 In (2 at 3.65 and 4 at 3.77 Å) and 4 Ba at 4.10 Å", "Au": "6 In at 3.09 Å and 3 Ba at 3.30 Å", "In": "2 Ge at 3.07 Å, 2 Au at 3.09 Å, 2 In at 3.26 Å and 6 Ba (2 at 3.65 and 4 at 3.77 Å)", "Ge": "3 In at 3.07 Å and 6 Ba at 3.40 Å"}, "lowest_mixture_of_other_formulas": [{"formula": "BaIn2", "space_group": "Imma", "share_of_atoms": 0.5, "formation_energy_eV_per_atom": -0.655, "structure_is_from": "the Materials Project"}, {"formula": "Ba2AuGe3", "space_group": "Fmmm", "share_of_atoms": 0.444, "formation_energy_eV_per_atom": -0.731, "structure_is_from": "OQMD"}, {"formula": "BaAu2", "space_group": "P6/mmm", "share_of_atoms": 0.056, "formation_energy_eV_per_atom": -0.816, "structure_is_from": "the Materials Project"}], "energy_above_that_mixture_meV_per_atom": 95}, "structure": {"cell": {"a": 7.885, "c": 4.893}, "sites": [["Ba", "3f", 0.418, 0, 0], ["Au", "1a", 0, 0, 0], ["In", "3g", 0.761, 0, 0.5], ["Ge", "2d", "1/3", "2/3", 0.5]], "relaxed_in": "r²SCAN", "before_relaxation": {"source": "a calculated one from the Alexandria database", "space_group": "P-62m", "cell": {"a": 7.923, "c": 4.957}, "sites": [["Ba", "3f", 0.4181, 0, 0], ["Au", "1a", 0, 0, 0], ["In", "3g", 0.7592, 0, 0.5], ["Ge", "2d", "1/3", "2/3", 0.5]]}}, "notes_on_the_results": {"notes": ["No moments survive from a start with parallel spins."]}, "run_times": {"relaxation_and_ground_state": ["The learned potential PET-MAD, first guess at the structure, which DFT may not use (9 atoms): 11 s on 4 vCPUs (AMD EPYC).", "r²SCAN single point, 4 runs (9 atoms): from 11 s (175 k-points, light settings) to 23 s (490 k-points) on 4 vCPUs, summing to 75 s.", "r²SCAN relaxation (9 atoms, 200 k-points, 4 steps): 24 s on 4 vCPUs (AMD EPYC).", "r²SCAN single point with band energies (9 atoms, 200 k-points, bands at 108 k-points): 15 s on 16 vCPUs (AMD EPYC).", "r²SCAN single point with density of states (9 atoms, 96 k-points, 768-point k-mesh for the density of states): 33 s on 4 vCPUs (AMD EPYC).", "r²SCAN+SOC single point with density of states (9 atoms, 96 k-points, 768-point k-mesh for the density of states): 32 s on 16 vCPUs (AMD EPYC).", "Together these used 22 vCPU-minutes."]}}